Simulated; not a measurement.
{"formula": "NaTlO2", "space_group": "R-3m", "property": "band gap under pressure", "method": {"name": "r²SCAN, from cells of slightly less and more volume with the shape and atoms relaxed, at 0 K", "program": "dft", "known_error": "In our tests of r²SCAN on nine mostly stiff crystals without moments, the gap's dE/d ln V was on average 1.0 eV from the measured one and its dE/dP 7 meV per GPa, though a soft crystal's error per GPa can be many times that."}, "notes": ["The slopes leave out spin–orbit coupling, which can change them."], "values": {"gap_slope_with_pressure_meV_per_GPa": 27.6, "gap_slope_with_log_volume_eV": -2.37, "least_direct_gap_slope_with_log_volume_eV": -2.88, "hydrostatic_bulk_modulus_GPa": 85.6}, "structure": {"cell": {"a": 3.366, "c": 16.42}, "sites": [["Na", "3a", 0, 0, 0], ["Tl", "3b", 0, 0, 0.5], ["O", "6c", 0, 0, 0.242]], "relaxed_in": "r²SCAN", "starting_structure": "a calculated one from the Materials Project"}, "ground_state": {"method": "r²SCAN", "program": "dft", "energy_above_hull_meV_per_atom": 0, "band_gap_eV": 1.05, "band_gap_with_spin_orbit_eV": 1.0, "magnetic_order": "none"}, "notes_on_the_results": {"notes": ["With 2% less and more volume (steps of 0.02 in ln V), and the shape and atoms relaxed, the pressure changes by +1.80 and −1.62 GPa, which is a bulk modulus of 85.6 GPa. Each 1% of volume changes a by 0.24% and c by 0.52%.", "The r²SCAN gap changes by +48 meV when squeezed and by −47 meV when stretched, so dE/d ln V is −2.37 eV and dE/dP is 27.6 meV per GPa.", "The least direct gap changes by +58 meV when squeezed and by −57 meV when stretched, so its dE/d ln V is −2.88 eV and its dE/dP is 33.6 meV per GPa.", "The remaining notes are on the crystal's structure and ground state.", "At its size, the gap in r²SCAN is typically 20 to 40% too narrow, by our tests, and can be under half the real one."]}, "run_times": {"this_property": ["r²SCAN relaxation in a fixed cell, 5 runs (4 atoms, 864 k-points): from 6 s (1 step) to 9 s (3 steps) on 4 vCPUs (AMD EPYC), summing to 37 s.", "r²SCAN single point with band energies, 3 runs (4 atoms, 196 k-points): from 5 s (bands at 60 k-points) to 6 s (bands at 62 k-points) on 4 vCPUs (AMD EPYC), summing to 17 s.", "Together these used 3.6 vCPU-minutes."]}}